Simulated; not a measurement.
{"formula": "Ga4Sb3As", "space_group": "P-43m", "property": "point defect", "of": {"defect": "Si on Ga's site"}, "method": {"name": "HSE06 supercell at one k-point, with the atoms held where r²SCAN+rVV10 left them after a search in PBEsol, and corrected for its size", "program": "VASP 6.6.1, with our DFT code for the band gap and the permittivities, and pydefect 0.10.1 for the correction", "known_error": "Twenty donors' levels were 0.13 eV from measured ones on average, but the eight deeper than 0.1 eV were 0.3 off and the worst 1.2."}, "notes": ["A shallow level's depth isn't the hybrid's own, since the model takes its mass and permittivity from the study in r²SCAN.", "The remaining notes are on the crystal's structure and ground state.", "With spin–orbit coupling a gap in r²SCAN+rVV10 is usually too narrow, so it needn't be nearer the real one than the gap without."], "caution": "Some of these results are doubtful; see the notes after them.", "structure": {"cell": {"a": 5.993}, "sites": [["Ga", "4e", 0.241, 0.241, 0.241], ["Sb", "3c", 0, 0.5, 0.5], ["As", "1a", 0, 0, 0]], "relaxed_in": "r²SCAN+rVV10", "starting_structure": "an ordered model of a disordered alloy, made by putting other elements into a structure from the Materials Project or the Crystallography Open Database and relaxing it with the learned potential PET-OMat"}, "values": {"host_band_gap_eV": 0.47, "stable_charges": [1, 0], "transition_levels": [{"charges": "+1/0", "above_valence_band_eV": 0.47, "below_conduction_band_eV": 0.0, "kind": "shallow donor"}]}, "ground_state": {"method": "r²SCAN+rVV10", "program": "our DFT code", "energy_above_hull_meV_per_atom": 24, "magnetic_order": "none"}, "notes_on_the_results": {"notes": ["Charges from +1 to −1 were calculated, in a supercell of 48 atoms whose images lie 10.4 Å apart. There, at one mean-value k-point, away from Γ, VASP relaxed eight defect structures with PBEsol, and then, with r²SCAN+rVV10, the best at each charge that the defect held. A relaxation stops, often at its first step in the second functional, once it is predicted to gain under 4 meV more in the first or 8 meV in the second, and that gain is counted. One that runs out of steps may have up to 50 meV left. The size correction (after Kumagai and Oba) uses a static permittivity of 14.5, from our DFT code's perturbation theory with r²SCAN. That functional gives this crystal a direct gap of only 0.37 eV, so the permittivity is a rough one, from a coarse k-mesh that avoids the points of high symmetry.", "VASP then ran HSE06 on two of the defect's structures and on the perfect cell, with the atoms held. Those are the states that were stable in r²SCAN or might become so, and the hybrid hasn't tested any other charge. The valence-band top is the perfect cell's highest level, moved by r²SCAN's step from its k-point to the true top, and the gap of 0.5 eV is HSE06's by our DFT code. Spin–orbit coupling is left out, and may narrow that gap by up to a few tenths of an eV.", "As the Fermi level rises through the gap, the defect's charge goes from +1 to 0. (+1/0) is shallow: no deeper state of its electron was found, and a hydrogen-like model with a calculated band mass of 0.15 free-electron masses binds it by under 0.01 eV. No negative state was found to be stable in the gap.", "Counting from the valence-band top, the study from r²SCAN+rVV10's energies, in the same gap, has (+1/0) shallow, under 0.01 eV from the conduction-band bottom by a hydrogen-like model.", "At a charge of +1, it has 1 As at 2.44 Å and 3 Sb at 2.60 Å, where Ga had 1 As at 2.50 Å and 3 Sb at 2.63 Å.", "In HSE06 some of the charge is in a band at a charge of 0, so that state is left out.", "These further numbers aren't settled. A state at a charge of 0 isn't counted, since some of the charge is in a band. If it is counted, then by HSE06's own states, at +1 and 0, (+1/0) lies 0.62 eV inside the conduction band. The energy of so spread an electron depends on the cell. At its one k-point, the perfect crystal's lowest empty level lies 0.98 eV above the conduction-band bottom, and the electron gains up to 0.10 eV by exchange with itself.", "A DX centre isn't ruled out, since the search has missed that deep state of charge −1 in other such donors. With so narrow a gap in r²SCAN the bands are far from parabolic, so the band mass is rough, and so is a shallow level's depth. Only the nearest neighbours are listed, so longer bonds may be left out.", "The remaining notes are on the crystal's structure and ground state.", "In r²SCAN+rVV10, a gap as narrow as this crystal's is often half the real one, or less."]}, "run_times": {"this_property": ["Our DFT code, r²SCAN single point, 2 runs (8 atoms): 6 s (54 k-points) and 9 s (256 k-points) on 4 vCPUs (AMD EPYC).", "Our DFT code, r²SCAN single point with band energies, 4 runs (8 atoms): from 7 s (108 k-points, bands at 3 k-points) to 15 s (108 k-points, bands at 51 k-points) on 4 vCPUs (AMD EPYC), summing to 39 s.", "Our DFT code, HSE06 single point with band energies, 2 runs (8 atoms, 5×5×5 k-mesh): 58 s (bands at 3 k-points) and 59 s (bands at 1 k-point) on 16 vCPUs (AMD EPYC).", "Our DFT code, r²SCAN DFPT permittivity and Born charges with their ground state (8 atoms, 54 k-points): 1.9 min on 4 vCPUs (AMD EPYC).", "Our DFT code, r²SCAN DFPT Γ-point phonons with their ground state (8 atoms, 54 k-points): 10 min on 4 vCPUs (AMD EPYC).", "pydefect, finite-size charge corrections, 8 runs: 2 to 3 s each on 4 vCPUs, summing to 17 s.", "Its runs, timed or not, include those on the perfect crystal, and the semilocal search for the defect's structures."]}}